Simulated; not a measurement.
{"formula": "ZrRuGa2", "space_group": "P2_1/m", "property": "plasma frequency and Fermi velocity", "method": {"name": "r²SCAN", "program": "The DFT code and BoltzTraP2 26.3.1", "known_error": "In our tests on 28 metals, its plasma frequencies missed the measured ones by 13% in the median and were mostly too high, most of all in the magnets Fe and FeSn, at 1.7 and 2.6 times the measured."}, "notes": ["BoltzTraP2 interpolated the bands from 1200 irreducible k-points. The sums over the Fermi surface are at 300 K, without spin–orbit coupling. The plasma frequency is Drude's, unscreened. All electrons are taken to have one mean free path λ, which isn't calculated. Correlations that make electrons heavier are left out."], "values": {"plasma_frequency_eV": 3.6, "rms_fermi_velocity_1e5_m_per_s": 3.86, "resistivity_times_mean_free_path_1e-16_ohm_m2": 16.3, "lowest_plasma_frequency_eV": 2.52, "highest_plasma_frequency_eV": 4.24, "resistivity_times_mean_free_path_along_best_axis_1e-16_ohm_m2": 12.6, "resistivity_times_mean_free_path_along_worst_axis_1e-16_ohm_m2": 30.9}, "structure": {"cell": {"a": 4.32, "b": 6.174, "c": 5.244, "beta": 109.56}, "sites": [["Zr", "2e", 0.0612, 0.25, 0.1551], ["Ru", "2e", 0.8555, 0.25, 0.6026], ["Ga", "4f", 0.4076, 0.0474, 0.7382]], "relaxed_in": "r²SCAN", "starting_structure": "a calculated one from the Alexandria database"}, "ground_state": {"method": "r²SCAN", "program": "dft", "energy_above_hull_meV_per_atom": 65, "magnetic_order": "none"}, "notes_on_the_results": {"notes": ["The plasma frequency is 4.24 eV at 5° from the normal to the ab plane, 3.83 at 5° from a and 2.52 along b, with a root mean square of 3.60. On their own k-mesh, these sums have 0.55 states per eV and atom at the Fermi level.", "The resistivity times λ is 12.6 × 10⁻¹⁶ Ω m² along c, 13.9 normal to the bc plane and 30.9 along b, with a harmonic mean of 16.3."]}, "run_times": {"this_property": ["r²SCAN single point with band energies, 5 runs (8 atoms, 350 k-points): from 8 s (bands at 165 k-points) to 18 s (bands at 320 k-points) on 16 vCPUs, summing to 62 s.", "BoltzTraP2, band interpolation and Boltzmann transport, 3 runs (8 atoms): from 4 s (4 bands, 165 irreducible k-points) to 8 s (5 bands, 1,200 irreducible k-points) on 4 vCPUs (AMD EPYC), summing to 17 s.", "Together these used 18 vCPU-minutes."]}}